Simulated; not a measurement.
{"formula": "CuZn2AlTe4", "space_group": "I-42m", "property": "lattice thermal conductivity", "of": {"temperature_K": 300}, "method": {"name": "the phonons' Boltzmann equation with three-phonon, four-phonon and isotope scattering, and wave-like tunnelling between branches, on forces from r²SCAN+rVV10", "program": "The DFT code, phono3py 4.13 and FourPhonon 1.3, with our own scripts for the force constants", "known_error": "In our test of r²SCAN near 300 K on 44 crystals that are bonded in three dimensions, it lay typically 13% above single crystals' measured values and 50% above polycrystals', and one in ten was off by a factor of 2."}, "notes": ["The crystal is taken as perfectly ordered, and any mixing of its elements on one kind of site, as in a solid solution, would usually lower the conductivity, and greatly if their masses differ widely.", "The conductivity is a mean over directions, for the perfect lattice as it is at 0 K, whether or not that survives to this temperature.", "The force constants were fitted to the forces in 140 randomly displaced supercells, with Born charges found by perturbation theory with r²SCAN.", "The strongest bonds set the cubic forces' share, which says little of a loosely held atom.", "The carriers' medians are weighted by the heat that each mode carries, and that of the free path needn't be the product of the other two. These medians follow whichever modes still carry the heat, so more scattering can raise them.", "Branches are counted from the lowest at each wavevector.", "The phonons' mesh has 1,210 wavevectors, and a listed mode's share of the heat is that of all its equivalent wavevectors together. The modes nearest Γ also stand for the longer waves that the mesh misses, so their shares, and those of the lowest frequencies, depend on the mesh. The four-phonon rates are sampled at random, so the lifetime and share of a mode that is scattered mostly that way can be far off.", "Tunnelling between branches is in the conductivity, and is left out of the shares of the heat and of the medians.", "The grains' walls are taken to scatter every phonon. The values by axis within one grain have the bulk crystal's tunnelling.", "Wavevectors q are in the reciprocal axes of the conventional cell.", "The values leave out spin–orbit coupling.", "The remaining notes are on the crystal's structure and ground state.", "r²SCAN+rVV10 puts Cu's and Ag's filled d levels too high, so such a compound's gap is typically 0.6 to 1.1 eV too narrow, and can close.", "With spin–orbit coupling a gap in r²SCAN+rVV10 is usually too narrow, so it needn't be nearer the real one than the gap without."], "structure": {"cell": {"a": 6.049, "c": 12.053}, "sites": [["Cu", "2a", 0, 0, 0], ["Zn", "4d", 0, 0.5, 0.25], ["Al", "2b", 0, 0, 0.5], ["Te", "8i", 0.2457, 0.2457, 0.1226]], "relaxed_in": "r²SCAN+rVV10", "starting_structure": "a calculated one from the Alexandria database"}, "values": {"conductivity_W_per_m_K": 12, "conductivity_by_axis_W_per_m_K": {"a": 13, "b": 13, "c": 12}, "isotopically_pure_conductivity_W_per_m_K": 13, "conductivity_in_100_nm_grains_W_per_m_K": 4.7, "conductivity_by_axis_within_one_100_nm_grain_W_per_m_K": {"a": 4.9, "b": 4.9, "c": 4.3}, "frequency_below_which_heat_is_carried_in_100_nm_grains_cm-1": {"50%": 48, "90%": 97}, "percent_of_heat_by_the_lowest_three_branches_in_100_nm_grains": 58, "lattice_thermal_diffusivity_mm2_per_s": 8.7, "isochoric_heat_capacity_MJ_per_m3_K": 1.43, "heat_carriers": {"median_free_path_nm": 220, "median_speed_km_per_s": 2.0, "median_lifetime_ps": 110, "percent_of_heat_capacity_that_carries_half_the_heat": 0.94}, "frequency_below_which_heat_is_carried_cm-1": {"50%": 33, "90%": 72}, "percent_of_heat_by_frequency_cm-1": {"0 to 20": 21, "20 to 30": 19, "30 to 40": 23, "40 to 50": 14, "50 to 60": 6, "60 to 70": 5, "70 to 80": 4, "80 to 90": 2, "90 to 100": 2, "over 100": 4}, "percent_of_heat_by_branch": {"1": 33, "2": 27, "3": 21, "4": 2, "5": 2, "6": 4, "7 to 24": 11}, "modes_that_carry_the_most_heat": [{"branch": 3, "at": "q = (1/11, 0, 1/5)", "equivalent_wavevectors": 8, "frequency_cm-1": 31, "speed_km_per_s": 3.9, "lifetime_ps": 150, "percent_of_heat": 3.8}, {"branch": 3, "at": "q = (1/11, 0, 0)", "equivalent_wavevectors": 4, "frequency_cm-1": 19, "speed_km_per_s": 3.7, "lifetime_ps": 300, "percent_of_heat": 3.6}, {"branch": 1, "at": "q = (1/11, 0, 0)", "equivalent_wavevectors": 4, "frequency_cm-1": 12, "speed_km_per_s": 2.4, "lifetime_ps": 660, "percent_of_heat": 3.2}, {"branch": 2, "at": "q = (1/11, 0, 0)", "equivalent_wavevectors": 4, "frequency_cm-1": 12, "speed_km_per_s": 2.4, "lifetime_ps": 540, "percent_of_heat": 2.7}, {"branch": 3, "at": "q = (0, 0, 1/5)", "equivalent_wavevectors": 2, "frequency_cm-1": 21, "speed_km_per_s": 3.7, "lifetime_ps": 350, "percent_of_heat": 2.4}, {"branch": 2, "at": "q = (1/11, 0, 1/5)", "equivalent_wavevectors": 8, "frequency_cm-1": 19, "speed_km_per_s": 2.4, "lifetime_ps": 220, "percent_of_heat": 2.1}, {"branch": 3, "at": "q = (1/11, 1/11, 1/5)", "equivalent_wavevectors": 8, "frequency_cm-1": 39, "speed_km_per_s": 4.1, "lifetime_ps": 89, "percent_of_heat": 2.1}, {"branch": 1, "at": "q = (1/11, 0, 1/5)", "equivalent_wavevectors": 8, "frequency_cm-1": 13, "speed_km_per_s": 1.7, "lifetime_ps": 460, "percent_of_heat": 2.1}], "heat_capacity_weighted_anharmonic_linewidth_percent_of_frequency": 1.0, "cubic_forces_at_classical_thermal_displacements_percent_of_harmonic": 21, "four_phonon_percent_of_heat_carrying_phonons_scattering": 17, "tunnelling_percent_of_conductivity": 1}, "ground_state": {"method": "r²SCAN+rVV10", "program": "dft", "energy_above_hull_meV_per_atom": 0, "magnetic_order": "none"}, "notes_on_the_results": {"notes": ["The conductivity would be 22% higher without four-phonon scattering, and 1% lower in the relaxation-time approximation.", "Our own correction for the longest sound waves, which phono3py's mesh samples poorly, gives 12% of the conductivity.", "By the fitted force constants, the lowest optical mode at Γ is 58 cm⁻¹, moving the atoms mostly perpendicular to c, with 56% of its kinetic energy on Te, 22% on Zn and 20% on Cu; and the lowest mode of the waves that double the cell, at q = (1/2, 1/2, 0), is 42 cm⁻¹, moving the atoms mostly perpendicular to c, with 61% of its kinetic energy on Te and 39% on Zn.", "A separate calculation of its harmonic spectrum, by frozen waves, found no imaginary mode at its own wavevectors."]}, "run_times": {"this_property": ["Drawing of randomly displaced supercells: 1 s on 4 vCPUs (AMD EPYC).", "r²SCAN+rVV10 single point, 128 runs: from 9 s (40 atoms, 6 k-points) to 33 s (32 atoms, 12 k-points) on 16 vCPUs (AMD EPYC), summing to 27 min.", "r²SCAN+rVV10 single point, 16 runs (24 atoms, 9 k-points): 18 to 28 s each on 4 vCPUs, summing to 6.0 min.", "r²SCAN DFPT permittivity and Born charges with their ground state (8 atoms, 75 k-points, 7×7×7 k-mesh for the density and further k-points of its own for the field's response): 41 s on 16 vCPUs (AMD EPYC).", "phono3py and FourPhonon, phonon Boltzmann transport with three-phonon scattering and randomly sampled four-phonon processes, after a fit of force constants to given forces (8 atoms, 1,210 three-phonon q-points): 3.7 min on 16 vCPUs (AMD EPYC).", "Together these used 8.9 vCPU-hours."]}}